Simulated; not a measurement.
{"formula": "Y2Mn3Al9", "space_group": "Cmcm", "property": "relaxed structure and formation energy", "method": {"name": "r²SCAN", "program": "dft", "known_error": "On magnetic metals in our tests, it missed measured formation enthalpies by 0.08 eV per atom and volumes by 2% on average. Its competing phases and elements may have used any of our builds. Put on one zero, their energies agreed within 0.13 meV per atom in nine of ten, but about one magnetic run in fifty ended in another state."}, "notes": ["A learned potential took the relaxation's first steps, and DFT finished it. No distortion of lower symmetry was looked for, except any that an order of spins or orbitals brings, so the crystal may be unstable against one.", "The hull is built from a list of measured and predicted phases of these elements, in the same method. Most of those were relaxed by a learned potential and then loosely by DFT, which in a few left the potential's cell as it was.", "In our tests the cohesive energies of 22 transition metals missed by 0.4 eV per atom on average, and a compound carries its elements' errors in proportion.", "The states at the Fermi level are averaged over about 0.1 eV.", "A label such as Mn1 counts that element's sites, in the structure's order.", "The formation energy is relative to hcp Y (ferromagnetic in r²SCAN, unlike the real metal; the moments lower that metal by about 40 meV per Y atom), antiferromagnetic δ-Mn (lower in r²SCAN than its usual form) and fcc Al.", "Our list of phases has no other structure of this formula, so none was compared.", "r²SCAN can give a metal moments that are too large, or that the real one lacks, and can choose the wrong order."], "values": {"formation_energy_eV_per_atom": -0.38, "energy_above_hull_meV_per_atom": 36, "cohesive_energy_eV_per_atom": 3.97, "band_gap_eV": 0.0, "states_at_fermi_level_per_eV_per_atom": 0.32, "unenhanced_sommerfeld_coefficient_mJ_per_K2_per_mol_of_atoms": 0.75, "density_g_per_cm3": 4.08, "volume_Å3_per_atom": 17.0, "magnetic_order": "ferromagnetic", "kind_of_order_is_decided_in_this_method": true, "net_moment_μB_per_formula_unit": 7.72, "dimensions_of_bonding": 3, "is_polar": false, "nearest_neighbours_Å": {"Mn–Al": 2.58, "Y–Al": 3.04}, "neighbours": {"Y": "11 Al at 3.04 to 3.16 Å and 6 Mn (2 at 3.43, 2 at 3.45 and 2 at 3.49 Å)", "Mn1": "8 Al (2 at 2.59, 4 at 2.62 and 2 at 2.64 Å) and 4 Y at 3.43 Å", "Mn2": "8 Al at 2.58 to 2.64 Å", "Al1 and Al3": "2 Mn at 2.59 Å, 6 Al at 2.72 to 2.85 Å and 2 Y at 3.04 to 3.16 Å", "Al2": "3 Mn at 2.64 Å, 5 Al (1 at 2.65, 2 at 2.79 and 2 at 2.85 Å) and 2 Y at 3.11 Å", "Al4": "3 Mn (1 at 2.58 and 2 at 2.62 Å), 6 Al at 2.72 to 3.30 Å and 3 Y (2 at 3.07 and 1 at 3.13 Å)"}, "lowest_mixture_of_other_formulas": [{"formula": "YMn4Al8", "space_group": "I4/mmm", "share_of_atoms": 0.696, "formation_energy_eV_per_atom": -0.368, "structure_is_from": "the Materials Project"}, {"formula": "YAl2", "space_group": "Fd-3m", "share_of_atoms": 0.161, "formation_energy_eV_per_atom": -0.581, "structure_is_from": "the Materials Project"}, {"formula": "YAl3", "space_group": "P6_3/mmc", "share_of_atoms": 0.143, "formation_energy_eV_per_atom": -0.468, "structure_is_from": "the Materials Project"}], "energy_above_that_mixture_meV_per_atom": 36}, "structure": {"cell": {"a": 13.04, "b": 7.634, "c": 9.563}, "sites": [["Y", "8g", 0.1613, 0.1675, 0.25], ["Mn", "4a", 0, 0, 0], ["Mn", "8e", 0.325, 0, 0], ["Al", "4c", 0, 0.8692, 0.25], ["Al", "8f", 0, 0.3398, 0.0537], ["Al", "8g", 0.1059, 0.5547, 0.25], ["Al", "16h", 0.1643, 0.1714, 0.5773]], "relaxed_in": "r²SCAN", "before_relaxation": {"source": "a guess, made by putting other elements into another crystal's structure, and relaxing or resizing it with learned potentials", "space_group": "Cmcm", "cell": {"a": 13.087, "b": 7.715, "c": 9.668}, "sites": [["Y", "8g", 0.1614, 0.1634, 0.25], ["Mn", "4a", 0, 0, 0], ["Mn", "8e", 0.3222, 0, 0], ["Al", "4c", 0, 0.8658, 0.25], ["Al", "8f", 0, 0.3412, 0.0557], ["Al", "8g", 0.1059, 0.5537, 0.25], ["Al", "16h", 0.1632, 0.1756, 0.5778]]}}, "notes_on_the_results": {"notes": ["The relaxed crystal is itself among the listed phases, one built by analogy with a form of Y₂Co₃Al₉."]}, "run_times": {"relaxation_and_ground_state": ["The learned potential PET-OMat, first guess at the structure, which DFT may not use (28 atoms): 8 s on 4 vCPUs (AMD EPYC).", "r²SCAN single point (28 atoms, 3×3×3 k-mesh, spin-polarised): 27 s on 4 vCPUs (AMD EPYC).", "r²SCAN single point, 23 runs (spin-polarised): from 12 s (28 atoms, 96 k-points, light settings) to 91 s (56 atoms, 96 k-points) on 16 vCPUs (AMD EPYC), summing to 12 min.", "r²SCAN relaxation, 4 runs (spin-polarised): from 38 s (28 atoms, 96 k-points, 6 steps) to 1.8 min (56 atoms, 42 k-points, 5 steps) on 16 vCPUs (AMD EPYC), summing to 4.2 min.", "r²SCAN single point with band energies (28 atoms, 192 k-points, bands at 106 k-points, spin-polarised): 42 s on 16 vCPUs (AMD EPYC).", "Together these used 4.6 vCPU-hours."]}}